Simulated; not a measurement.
{"formula": "Sr7Mn4O12", "space_group": "P2_1/c", "property": "Bader charges", "method": {"name": "r²SCAN+U (U = 1.7 eV on Mn), with Bader's analysis of the density", "program": "our DFT code", "known_error": "In our tests on over 100 crystals, our DFT code's and VASP's mean charges of an element differed by 0.01 e in the median, and by about 0.3 e at most, in perchlorates, where our DFT code's match a calculation with all the electrons."}, "notes": ["Sites are numbered by element in the order of the structure's list, and are given only where an element's atoms differ by 0.05 e or more.", "A Bader charge is not an oxidation state: in a salt it's usually smaller, and in an alloy it also counts how the atoms share the space.", "Our own script averages the atoms' charges, and gives any maximum of the density on a bond between two like atoms of a non-metal or metalloid to those atoms.", "The remaining notes are on the crystal's structure and ground state.", "In our tests on oxides, the gap in r²SCAN with a U missed measured ones by 0.5 eV on average, and was about as often too wide as too narrow.", "r²SCAN+U can choose the wrong magnetic order, or give one to a crystal that really has none."], "values": {"mean_charges_e": {"Sr": 1.58, "Mn": 1.41, "O": -1.39}, "charges_of_unlike_sites_e": {"Mn1": 1.2, "Mn2": 1.61}, "mean_basin_volumes_Å3": {"Sr": 16.5, "Mn": 11.7, "O": 14.5}}, "structure": {"cell": {"a": 6.957, "b": 9.649, "c": 10.038, "beta": 93.45}, "sites": [["Sr", "2a", 0, 0, 0], ["Sr", "4e", 0.1646, 0.1498, 0.2894], ["Sr", "4e", 0.3529, 0.0105, 0.6713], ["Sr", "4e", 0.5008, 0.6824, 0.4686], ["Mn", "4e", 0.07, 0.6581, 0.9344], ["Mn", "4e", 0.2631, 0.6753, 0.727], ["O", "4e", 0.0038, 0.6023, 0.738], ["O", "4e", 0.1723, 0.2293, 0.5299], ["O", "4e", 0.1792, 0.6664, 0.3295], ["O", "4e", 0.3245, 0.5772, 0.9272], ["O", "4e", 0.3362, 0.5223, 0.6239], ["O", "4e", 0.4925, 0.2429, 0.2875]], "relaxed_in": "r²SCAN+U (U = 1.7 eV on Mn)", "starting_structure": "a measured one from the Crystallography Open Database"}, "ground_state": {"method": "r²SCAN+U", "program": "our DFT code", "energy_above_hull_meV_per_atom": 31, "magnetic_order": "antiferromagnetic"}, "run_times": {"this_property": ["Our DFT code, r²SCAN+U single point with Bader charges (46 atoms, 60 k-points, spin-polarised): 4.0 min on 16 vCPUs (AMD EPYC)."]}}